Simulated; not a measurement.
{"material": "amorphous Si₅₆Y₃₁B₁₃ oxide", "nominal_atomic_percent": {"B": 4.68, "O": 64.03, "Si": 20.14, "Y": 11.15}, "how_its_cells_were_made": "The learned potential PET-MAD-S 1.6 cooled 6 melts of about 100 atoms (starting temperature 3900 to 4300 K) at 110 to 120 K/ps, with its pressure corrected to DFT's, to 45% of their starting temperature, and then to 300 K in a few ps. VASP, in r²SCAN+rVV10 without spin, then relaxed each glass's atoms and volume at 0 K. Springs kept the hot anions from pairing. So fast a quench leaves more disorder than a real glass has, and the composition may really crystallise or unmix.", "cell": "Number 6 of 6. One cell's values scatter about the glass's.", "atoms_in_the_cell": {"B": 5, "O": 64, "Si": 20, "Y": 11}, "structure": {"method": "A learned potential's quench, last relaxed in r²SCAN+rVV10 by our DFT code.", "cubic_cell_side_angstrom": 10.959, "positions_angstrom": {"B": [[8.44, 2.51, 2.91], [3.17, 6.48, 3.4], [0.03, 1.09, 7.51], [0.15, 8.27, 1.86], [7.67, 8.26, 7.62]], "O": [[1.03, 0.43, 2.84], [2.66, 4.27, 0.91], [8.26, 2.53, 10.85], [3.7, 2.39, 10.27], [2.98, 9.96, 1.59], [8.77, 2.52, 4.29], [5.72, 1.42, 2.85], [10.0, 4.78, 1.17], [1.53, 2.01, 0.88], [10.91, 10.9, 8.26], [8.38, 8.37, 6.38], [0.35, 8.61, 0.58], [1.86, 6.39, 3.15], [6.33, 6.82, 4.53], [9.17, 1.53, 2.23], [10.1, 0.52, 10.82], [9.85, 4.24, 9.45], [0.61, 4.56, 7.48], [5.31, 4.38, 1.01], [3.61, 7.25, 4.47], [8.37, 8.51, 3.76], [7.49, 6.74, 1.89], [4.09, 2.88, 7.69], [5.19, 9.09, 5.53], [8.99, 3.99, 6.51], [7.84, 5.37, 10.34], [2.16, 9.17, 6.95], [3.67, 6.47, 0.09], [5.76, 6.73, 9.58], [4.61, 0.99, 5.01], [8.92, 5.87, 3.88], [7.53, 3.31, 2.38], [2.64, 4.61, 5.71], [7.29, 2.02, 6.56], [0.6, 2.9, 3.32], [10.5, 2.22, 8.2], [4.89, 8.86, 10.86], [6.84, 9.12, 8.14], [3.53, 7.94, 8.86], [9.57, 9.16, 9.64], [8.35, 10.75, 4.89], [4.75, 3.6, 4.12], [10.53, 9.42, 5.12], [2.58, 9.93, 4.37], [10.08, 6.65, 10.28], [10.18, 7.36, 2.29], [0.93, 8.85, 2.83], [4.38, 0.34, 8.42], [0.31, 5.98, 5.28], [7.91, 6.95, 8.1], [7.53, 0.22, 0.62], [0.93, 8.08, 9.07], [4.12, 5.9, 2.59], [1.42, 3.46, 9.66], [6.73, 4.67, 8.05], [5.4, 9.47, 2.43], [8.36, 0.45, 8.85], [0.43, 1.17, 6.24], [6.05, 1.98, 9.41], [4.95, 0.32, 0.39], [3.14, 1.9, 2.95], [6.92, 4.28, 5.12], [4.95, 6.53, 6.63], [1.91, 6.75, 7.04]], "Si": [[4.57, 9.93, 1.16], [9.43, 5.22, 10.72], [4.46, 7.49, 10.09], [2.04, 10.07, 2.87], [8.94, 9.26, 5.1], [7.0, 5.9, 9.06], [5.07, 7.45, 5.33], [9.73, 10.77, 9.38], [7.95, 3.12, 5.63], [4.54, 2.06, 3.78], [2.34, 3.01, 10.87], [10.69, 8.09, 10.12], [8.81, 1.19, 0.6], [8.63, 7.15, 2.88], [1.39, 5.34, 6.33], [0.17, 3.64, 8.68], [2.15, 7.99, 8.05], [4.49, 1.92, 8.86], [3.95, 5.23, 1.08], [1.6, 1.96, 2.49]], "Y": [[6.4, 5.14, 2.99], [0.03, 5.08, 3.12], [6.36, 10.6, 9.65], [6.08, 2.25, 0.77], [3.74, 10.56, 6.4], [1.37, 8.08, 5.06], [6.23, 10.53, 4.01], [8.09, 5.94, 5.98], [10.37, 0.85, 4.43], [4.74, 4.34, 6.28], [8.03, 2.75, 8.56]]}}, "density": {"method": "The volume that VASP's r²SCAN+rVV10 gave after the learned potential's quench.", "known_error": "It was 4% from the measured density (root mean square) in 45 oxide glasses and dense films.", "g_per_cm3": 3.3}, "thermal_conductivity": {"method": "Calculated by the harmonic theory of Allen and Feldman, in r²SCAN+rVV10 without spin, by our plane-wave PAW DFT code. That relaxed the cell's atoms again at its volume, to 0.003 eV/Å, and found its force constants by perturbation theory, at 500 eV and Γ. They were interpolated to 4×4×4 wavevectors, with the long-ranged forces of the Born charges. A mode's diffusivity sums its couplings to the others by the heat flux, and we gave that sum's delta function a Gaussian's standard deviation of 1.4 meV, which is four spacings of the lower half of the modes. The modes have Bose–Einstein statistics, and the structure is frozen at every temperature. Anharmonicity, the long free paths of sound waves, any electrons' heat and a film's interfaces are left out.", "known_error": "It usually reads low, and it failed its check on films. For about 55 bulk oxide glasses at room temperature, it gave a median 0.8 of the measured value, and 0.65 to 1.1 for eight in ten. About a quarter of those were measured as diffusivities, which we multiplied by our own heat capacities. For 19 oxide and nitride films the median was 0.8 too, but that range was 0.5 to 1.6, and it predicted the changes between one laboratory's films no better than assuming none. In–Zn and In–Ga–Zn oxides read 0.45 to 0.75, and no oxide of Hf or Zr could be checked. Other temperatures are nearly unchecked, and the cold values can be much lower still, as Si₃N₄'s was at 100 K.", "cautions": ["Some of these results are doubtful; see the notes after them."], "at_300_k_w_per_m_k": 0.763, "along_x_y_and_z_at_300_k_w_per_m_k": [0.703, 0.773, 0.814], "by_temperature_w_per_m_k": {"100 K": 0.418, "150 K": 0.558, "200 K": 0.651, "250 K": 0.716, "300 K": 0.763, "400 K": 0.827, "500 K": 0.867, "600 K": 0.892}, "notes_on_the_results": {"cautions": ["In this cell, some interpolated modes away from Γ are imaginary, and are left out."]}}, "dielectric_response": {"method": "Perturbation theory in r²SCAN+rVV10 by our DFT code, on a shifted 2×2×2 mesh, with the ions' part from the harmonic modes at Γ. One soft mode can dominate that part in a cell.", "known_error": "These weren't themselves checked against measurements. In 356 oxide cells both constants were a median 2% above those of a method in VASP, whose static constant erred by about 25% against measured oxides. That one was 1.6 to 1.8 times too high for five of nine films with much La or Zr, and only 0.4 to 0.6 of the four highest measured constants, those of Nb₂O₅, SrTa₂O₆, LaLuO₃ and a bismuth borate.", "electronic_dielectric_constant": 2.75, "static_dielectric_constant": 11.4, "mean_born_charges_e": {"B": 2.28, "O": -1.82, "Si": 3.28, "Y": 3.59}}, "run_times": ["r²SCAN+rVV10 relaxation, perturbation theory with a field and Allen–Feldman sums in our DFT code (100 atoms): 537 s on 16 vCPUs (AMD EPYC)."]}